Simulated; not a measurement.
{"property": "core-level binding energies and their shifts (XPS)", "surface": "TiN(111), with a full layer of O in the places of the next N, and H on one O in three", "species": "What this step leaves on the surface.", "step": "First ligand exchange, on TiN(111), with a full layer of O in the places of the next N, and H on one O in three: Si₂Cl₆ binds at O–H and loses Cl as HCl", "equation": "O–H* + Si₂Cl₆ → O–Si(SiCl₃)Cl₂* + HCl", "notation": "A star marks what is bound to the surface. SiCl₃ is trichlorosilyl.", "molecules": ["Si₂Cl₆, hexachlorodisilane (HCDS)", "HCl, hydrogen chloride"], "structure_from": "r²SCAN+rVV10 in our DFT code relaxed it, after a search with a learned potential. In that functional the step's energy is -0.51 eV, where a negative one is downhill. That doesn't show that the step occurs, and the product may have lower forms.", "series": ["Core levels after a step on several surfaces: Si₂Cl₆ binds at X–H and loses Cl as HCl, changing the surface"], "slab": "The slab was cut from the bulk crystal, with 7 atomic layers, of which 4 are Ti. The lowest 3 are held at the bulk's places. A held layer of O covers its back. Here its cell has 48 Ti, 36 N, 24 O, 3 H, 2 Si and 5 Cl in all, on 0.93 nm², which makes 1.08 of the added species per nm². The full, ordered layer is an idealised ending.", "definition": "A binding energy is the energy that takes one electron out of that atom's core shell, with the other electrons relaxed and the nuclei held, as in the main line of an X-ray photoelectron spectrum (XPS). It counts from the Fermi level. For a shift from a gas, the clean face's work function is added. A shift is this line less the other, so that a positive one is a higher binding energy. Its initial-state part is the change in the depth of the shell's Kohn–Sham level without a hole, and its final-state part is the rest, which is negative where the hole is better screened. Satellites, multiplets and vibrations are left out.", "method": "Plane-wave PAW DFT in VASP 6.6.1, in r²SCAN, RPBE and PBEsol, all on that one structure, with a cutoff of 450 eV, real-space projectors, Gaussian smearing of 0.15 eV, a shifted 3×3 mesh, and the Coulomb kernel cut off across the vacuum. The PAW files are Ti_sv, N_GW, O, H, Si_GW and Cl_GW. Each energy is the difference of two self-consistent total energies, with and without the hole (ΔSCF). The hole is spherical and has no spin, and the rest of the core is frozen. The runs have no spin. The electron goes to the Fermi level. Our own classical correction, for a charge and its mirror image with the calculated dipole, takes out the repulsion of the hole's periodic images. Charges are Bader's, from critic2, and count the hole's own. They're only a rough guide to a shift, since a hole makes its atom's basin swell, and the border between two atoms of one element moves easily. So a species' gain of Bader electrons overstates what the hole draws from the slab, most of all where its atom is bonded to the surface. A bond here is a distance within about 0.4 Å of the sum of two covalent radii. For H that is 0.3 Å, so a line's fragment may be named without an H that bridges to the surface.", "scale": "The calculation gives only differences, so each functional is made to match one measured line of each element, which no shift depends on: Si 2p3/2 at 107.1 eV in SiH4 gas (our estimate from the 107.3 eV that Ozaki et al., 2016 give for Si 2p, which we take for the doublet's centre); Cl 2p3/2 at 207.39 eV in HCl gas (as given by Beach, 1985); O 1s at 539.9 eV in H2O gas (as given by Ozaki et al., 2016); N 1s at 405.52 eV in NH3 gas (as given by Jana and Herbert, 2023); Ti 2p3/2 at 453.8 eV from the Fermi level in titanium (as given by the X-Ray Data Booklet).", "known_errors": "Our lab check was on faces of metals, clean and with atoms or small molecules. r²SCAN missed 19 measured shifts of the substrate's own top atoms by 0.07 eV on average, or 20% of their mean size (RPBE by 0.06 eV and PBEsol by 0.06 eV), and by 0.1 at most, and had the right sign in 15 of the 15 of 0.2 eV or more. It missed 34 binding energies by 0.20 eV on average, or 0.05% (RPBE by 0.26 eV and PBEsol by 0.27 eV), and by 0.7 at most. In a change of those from one species or surface to another it missed by 0.29 eV, or 23% of the changes' mean size. That met our own marks. It had no case like this one, with such a species on this sort of substrate, so these values' errors may be larger. The scale of Ti is set in a metallic crystal, and carries over to other materials less well. On such scales r²SCAN's binding energies of gases were off from measurements by -0.1 to +0.1 eV for Sn, -1.2 to -0.3 eV for Ti, -1.1 to -0.3 eV for Cr, +0.3 to +0.4 eV for Fe and +0.2 to +0.9 eV for Co (at most 0.3%), and no other element was tested. A distance between such a line and another element's has that error too, and shifts between like compounds should be surer. On the molecules by which we chose the PAW files, r²SCAN's shifts differed on average from those of all-electron PySCF, whose whole core relaxes, by 0.18 eV for Si (7%; 6 molecules; 0.11 eV in the final-state part alone), 0.09 eV for Cl (3%; 7 molecules; 0.03 eV in the final-state part alone), 0.03 eV for O (2%; 8 molecules; 0.05 eV in the final-state part alone), 0.04 eV for N (1%; 8 molecules; 0.02 eV in the final-state part alone) and 0.09 eV for Ti (3%; 3 molecules; 0.10 eV in the final-state part alone). In tests on Al, Cu or Ru, a line moved by 0.02 eV on average and 0.07 at most with the holes twice as far apart, at the same coverage (6 holes, in PBEsol); by 0.01 eV on average and 0.02 at most with a finer k-mesh (6 holes, in PBEsol); by 0.04 eV on average and 0.14 at most with a cutoff of 600 eV and exact projectors (6 holes, in r²SCAN). At the top of a tall species the holes' distance moved one by 0.11 eV. No thicker slab of a metal was tested. No shift of a surface species from a free molecule was checked against measurements, and such a one also has the error of the face's vacuum level. The lines are for this coverage, and include the field of the species in the other cells. In three PBEsol tests outside metals, a quarter of the coverage moved a line by 0.14 to 0.37 eV, or 14 to 27% of the species' change to the vacuum level. A line also depends on its structure: bonds 0.02 Å shorter moved one molecule's Hf 4f by 0.22 eV.", "substrate": {"about": "Its own lines are of a hole in a supercell of 128 atoms of the bulk crystal, at the slab's calculated lattice. The scales' crystals have lattices of their own, so even a pure metal's line can differ a little from the one that sets its scale.", "binding_energy_eV": {"Ti 2p3/2": {"r²SCAN": 454.73, "RPBE": 454.75, "PBEsol": 454.76}, "N 1s": {"r²SCAN": 397.22, "RPBE": 397.22, "PBEsol": 397.43}}, "clean_face's_work_function_eV": {"r²SCAN": 3.48, "RPBE": 3.35, "PBEsol": 3.56}, "work_function_with_the_species_in_r²SCAN_eV": 4.47}, "lines": [{"line": "Si 2p3/2", "atom": "Si1", "which_is": "Si in Cl5Si2, bonded to 2 Cl and Si, and to O of the surface", "atoms_like_it_with_itself": 1, "bond_lengths_ang": {"Cl": [2.04, 2.04], "Si": [2.36], "surface O": [1.64]}, "height_over_the_clean_face's_outermost_heavy_atom_ang": 1.8, "binding_energy_eV": {"r²SCAN": 103.02, "RPBE": 102.79, "PBEsol": 102.78}, "shifts": [{"from": "free Si2Cl6's Si bonded to 3 Cl and Si", "eV": {"r²SCAN": -2.68, "RPBE": -2.81, "PBEsol": -2.72}, "initial-state_part_in_r²SCAN_eV": -1.07, "final-state_part_in_r²SCAN_eV": -1.61}], "in_r²SCAN": {"bader_charge_without_and_with_the_hole_e": [2.42, 1.63], "species'_gain_of_bader_electrons_with_the_hole": 0.72, "correction_for_the_hole's_images_already_included_eV": -0.06}}, {"line": "Cl 2p3/2", "atom": "Cl2", "which_is": "Cl in Cl5Si2, bonded to Si", "atoms_like_it_with_itself": 5, "bond_lengths_ang": {"Si": [2.05]}, "height_over_the_clean_face's_outermost_heavy_atom_ang": 4.9, "doubt": "With a hole in every cell the work function is under 2 eV, so the species probably draws too many electrons. In one such test, putting the holes twice as far apart cut those by 30%, and the line by 0.11 eV. The hole draws much of an electron from the slab, although it lies over 4 Å above the surface. That state may be weak in a spectrum, whose main line would then lie higher.", "binding_energy_eV": {"r²SCAN": 200.63, "RPBE": 200.49, "PBEsol": 200.45}, "shifts": [{"from": "free Si2Cl6's Cl bonded to Si", "eV": {"r²SCAN": -2.35, "RPBE": -2.49, "PBEsol": -2.42}, "initial-state_part_in_r²SCAN_eV": -1.15, "final-state_part_in_r²SCAN_eV": -1.2}], "in_r²SCAN": {"bader_charge_without_and_with_the_hole_e": [-0.73, -0.11], "species'_gain_of_bader_electrons_with_the_hole": 0.65, "range_of_the_like_atoms'_initial-state_shifts_from_this_one_eV": [0.0, 0.39], "correction_for_the_hole's_images_already_included_eV": -0.24}}, {"line": "Si 2p3/2", "atom": "Si3", "which_is": "Si in Cl5Si2, bonded to 3 Cl and Si", "atoms_like_it_with_itself": 1, "bond_lengths_ang": {"Cl": [2.05, 2.05, 2.05], "Si": [2.36]}, "height_over_the_clean_face's_outermost_heavy_atom_ang": 3.0, "binding_energy_eV": {"r²SCAN": 103.21, "RPBE": 102.96, "PBEsol": 102.96}, "shifts": [{"from": "free Si2Cl6's Si bonded to 3 Cl and Si", "eV": {"r²SCAN": -2.49, "RPBE": -2.64, "PBEsol": -2.53}, "initial-state_part_in_r²SCAN_eV": -0.79, "final-state_part_in_r²SCAN_eV": -1.7}], "in_r²SCAN": {"bader_charge_without_and_with_the_hole_e": [2.04, 1.18], "species'_gain_of_bader_electrons_with_the_hole": 0.76, "correction_for_the_hole's_images_already_included_eV": -0.04}}, {"line": "O 1s", "atom": "O4", "which_is": "surface O bonded to 3 Ti, and to Si of the species", "atoms_like_it_with_itself": 1, "bond_lengths_ang": {"Ti": [2.19, 2.23, 2.24], "species Si": [1.64]}, "height_over_the_clean_face's_outermost_heavy_atom_ang": 0.2, "binding_energy_eV": {"r²SCAN": 532.24, "RPBE": 532.04, "PBEsol": 532.2}, "in_r²SCAN": {"bader_charge_without_and_with_the_hole_e": [-1.53, -0.93], "correction_for_the_hole's_images_already_included_eV": -0.04}}], "agreement_of_the_functionals": {"shifts_whose_sign_they_agree_on": 3, "shifts_whose_sign_they_disagree_on": 0, "their_mean_span": "0.14 eV, or 6% of the shifts' mean size"}, "clean_face's_top_atoms'_binding_energies_in_r²SCAN_eV": ["O bonded to H and 3 Ti, 0.0 Å deep: 532.67", "O bonded to 3 Ti, 0.1 Å deep: 530.14"], "structure": {"about": "In Å, with z along the outward normal. The atoms with lines are numbered, and the rest of the species and the slab's nearest atoms follow.", "cell_ang": [[10.347, 0.0, 0.0], [-5.174, 8.961, 0.0], [0.0, 0.0, 25.0]], "atoms": ["Si1 0.00 0.00 0.00", "Cl2 -0.20 1.41 3.11", "Si3 -0.27 2.03 1.16", "O4 -0.02 -0.11 -1.64", "Cl 1.20 3.44 1.01", "Cl -2.11 2.94 0.97", "Cl -1.48 -1.15 0.80", "Cl 1.77 -0.66 0.76", "Ti 0.87 1.41 -2.95", "Ti -1.83 -0.15 -2.94", "Ti 0.87 -1.70 -2.94", "H -2.55 4.27 -0.87", "H 2.51 4.29 -0.86", "O -0.04 2.83 -1.92", "O 2.55 1.35 -1.93", "O -2.61 1.34 -1.92", "N -0.89 1.33 -4.12", "O 2.57 -1.65 -1.95", "N 1.68 -0.15 -4.12", "O -2.63 -1.65 -1.95", "N -0.88 -1.63 -4.12", "O -0.03 -3.13 -1.92", "O -2.61 4.34 -1.83", "O 2.56 4.33 -1.82", "Ti -1.72 2.77 -2.95"]}, "run_times": ["the ground state of a slab in VASP, in PBEsol and then RPBE and then r²SCAN (118 atoms): 3,599 s on 16 vCPUs (AMD EPYC).", "a core hole of a slab in VASP, in PBEsol and then RPBE and then r²SCAN, 4 runs (118 atoms): 2,738 to 5,225 s each on 16 vCPUs (AMD EPYC, Intel Xeon)."]}